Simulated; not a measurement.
{"formula": "Nb14WGa", "space_group": "P4/mmm", "property": "relaxed structure and formation energy", "method": {"name": "r²SCAN", "program": "dft", "known_error": "On alloys and other crystals with few anions or none in our tests, it missed measured formation enthalpies by 0.05 eV per atom and volumes by 1.5% on average. Its competing phases and elements may have used any of our builds. Put on one zero, their energies agreed within 0.13 meV per atom in nine of ten, but about one magnetic run in fifty ended in another state."}, "notes": ["A learned potential took the relaxation's first steps, and DFT finished it. No distortion of lower symmetry was looked for, except any that an order of spins or orbitals brings, so the crystal may be unstable against one.", "The values with spin–orbit coupling rest on a further run, with no atom moved. All the others leave it out.", "The hull is built from a list of measured and predicted phases of these elements, in the same method. Most of those were relaxed by a learned potential and then loosely by DFT, which in a few left the potential's cell as it was.", "In our tests the cohesive energies of 22 transition metals missed by 0.4 eV per atom on average, and a compound carries its elements' errors in proportion.", "The states at the Fermi level are averaged over about 0.1 eV.", "A label such as Nb1 counts that element's sites, in the structure's order.", "The formation energy is relative to bcc Nb, bcc W and α-Ga.", "Our list of phases has no other structure of this formula, so none was compared."], "structure": {"cell": {"a": 6.561, "c": 6.584}, "sites": [["Nb", "1a", 0, 0, 0], ["Nb", "1c", 0.5, 0.5, 0], ["Nb", "2e", 0, 0.5, 0.5], ["Nb", "2f", 0, 0.5, 0], ["Nb", "8r", 0.2464, 0.2464, 0.2518], ["W", "1b", 0, 0, 0.5], ["Ga", "1d", 0.5, 0.5, 0.5]], "relaxed_in": "r²SCAN", "before_relaxation": {"source": "a calculated one from the Alexandria database", "space_group": "P4/mmm", "cell": {"a": 6.593, "c": 6.631}, "sites": [["Nb", "1a", 0, 0, 0], ["Nb", "1c", 0.5, 0.5, 0], ["Nb", "2e", 0, 0.5, 0.5], ["Nb", "2f", 0, 0.5, 0], ["Nb", "8r", 0.2465, 0.2465, 0.2515], ["W", "1b", 0, 0, 0.5], ["Ga", "1d", 0.5, 0.5, 0.5]]}}, "values": {"formation_energy_eV_per_atom": -0.041, "energy_above_hull_meV_per_atom": 36, "cohesive_energy_eV_per_atom": 6.34, "band_gap_eV": 0.0, "states_at_fermi_level_per_eV_per_atom": 1.14, "unenhanced_sommerfeld_coefficient_mJ_per_K2_per_mol_of_atoms": 2.7, "density_g_per_cm3": 9.11, "volume_Å3_per_atom": 17.71, "magnetic_order": "none", "formation_energy_with_spin_orbit_eV_per_atom": -0.039, "band_gap_with_spin_orbit_eV": 0.0, "states_at_fermi_level_with_spin_orbit_per_eV_per_atom": 1.14, "dimensions_of_bonding": 3, "is_polar": false, "nearest_neighbours_Å": {"Nb–W": 2.81, "Nb–Nb": 2.82, "Nb–Ga": 2.87}, "neighbours": {"Nb1": "12 Nb (8 at 2.82 and 4 at 3.28 Å) and 2 W at 3.29 Å", "Nb2": "12 Nb (8 at 2.88 and 4 at 3.28 Å) and 2 Ga at 3.29 Å", "Nb3": "10 Nb (8 at 2.84 and 2 at 3.29 Å), 2 W at 3.28 Å and 2 Ga at 3.28 Å", "Nb4": "14 Nb (8 at 2.85, 4 at 3.28 and 2 at 3.29 Å)", "Nb5": "1 W at 2.81 Å, 12 Nb (6 at 2.82 to 2.88 and 6 at 3.23 to 3.33 Å) and 1 Ga at 2.87 Å", "W": "14 Nb (8 at 2.81, 4 at 3.28 and 2 at 3.29 Å)", "Ga": "14 Nb (8 at 2.87, 4 at 3.28 and 2 at 3.29 Å)"}, "lowest_mixture_of_other_formulas": [{"formula": "Nb", "share_of_atoms": 0.719}, {"formula": "Nb3Ga2", "space_group": "P4/mbm", "share_of_atoms": 0.156, "formation_energy_eV_per_atom": -0.449, "structure_is_from": "the Materials Project"}, {"formula": "NbW", "space_group": "Fd-3m", "share_of_atoms": 0.125, "formation_energy_eV_per_atom": -0.058, "structure_is_from": "OQMD"}], "energy_above_that_mixture_meV_per_atom": 36}, "notes_on_the_results": {"notes": ["No lower state came from starting with parallel or opposed spins."]}, "run_times": {"relaxation_and_ground_state": ["The learned potential PET-MAD, first guess at the structure, which DFT may not use (16 atoms): 11 s on 4 vCPUs (Intel Xeon).", "r²SCAN single point, 13 runs (16 atoms): from 11 s (108 k-points, light settings) to 35 s (108 k-points, spin-polarised, light settings) on 4 vCPUs (AMD EPYC), summing to 4.8 min.", "r²SCAN single point (16 atoms, 686 k-points): 18 s on 16 vCPUs (AMD EPYC).", "r²SCAN relaxation, 2 runs (16 atoms): 9 s (128 k-points, 5 steps) and 20 s (686 k-points, 4 steps) on 16 vCPUs.", "r²SCAN single point with band energies (16 atoms, 150 k-points, bands at 98 k-points): 19 s on 16 vCPUs (Intel Xeon).", "r²SCAN single point with density of states (16 atoms, 5×5×5 k-mesh, 10×10×10 k-mesh for the density of states): 11 s on 16 vCPUs (AMD EPYC).", "r²SCAN+SOC single point with density of states (16 atoms, 5×5×5 k-mesh, 10×10×10 k-mesh for the density of states): 59 s on 16 vCPUs (Intel Xeon).", "Together these used 56 vCPU-minutes."]}}